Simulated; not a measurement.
{"title": "A matched pair for the selective deposition of HfO₂: Hf(NMe₂)₄, with HBpin as the inhibitor, on W(110) and on Si₃N₄", "precursor": "Hf(NMe₂)₄ [tetrakis(dimethylamido)hafnium]", "inhibitor": "HBpin [pinacolborane]", "series": ["Selective deposition: Hf(NMe₂)₄ [tetrakis(dimethylamido)hafnium], after each inhibitor, on two surfaces. The first is bare W(110), and the second is amorphous Si₃N₄ with 4.3 NH₂ and 4.3 NH per nm²"], "method": "Plane-wave PAW DFT, on periodic slabs. Learned potentials quenched any glass and proposed the poses and paths, and r²SCAN+rVV10 refined the lowest, so it gives the structures, bond lengths and charges. The other functionals' energies are single points on those structures, with hybrids only where the slab has a gap. A lower pose or path may exist, and only a few sorts of first reaction were searched. On a layer those were up to three sorts at what is left of the surface, and one attack on the inhibitor.", "known_errors": "Such calculations failed our test of whether they predict a measured selectivity. A kinetic rule, which we fixed beforehand, turned their energies into a call of growth on one surface, on the other, or with no selectivity. It was right for 22 of 50 published cases (44%), where always saying “no selectivity” is right for 25. Of the 25 selective cases it got 6 and had 3 backwards, and it called 9 of the other 25 selective. Where all the functionals agreed it was right for 19 of 38. On 24 further cases it got 11, as does that same guess. This tests the slabs, the energies and that rule together, and says nothing of any one energy's accuracy. The simpler comparisons of rates that are given here weren't tested themselves, and neither they nor the methods' agreement should be read as a forecast of whether or where a film grows. Each surface is one small, ideal patch, which is taken to stay as it is. A rate is that of the most reactive site that was found, however scarce, so a face with few such sites can seem as reactive as one with many. Steps, grain boundaries, dirt, later reactions, the precursor's decomposition in the gas and the growth of nuclei are left out, so a ratio of first steps' rates isn't a film's selectivity. This method's transition states missed our check against measurements: r²SCAN+rVV10 put 18 of 19, mostly of small molecules on silicon and metals, lower against the gas than experiments do, and was off by 0.38 eV on average (76% of their mean size, or 3.7 decades in a rate at 250 °C), and rev-vdW-DF2 by 0.30 eV (59%). A second check judged r²SCAN+rVV10's mean errors by pass marks that we fixed beforehand. Its measurements are mostly of small molecules, and its desorptions mostly of weakly bound ones, near 200 K. The 55 free-energy barriers to desorption from metals were 22% off, mostly too high, which passes, but is no better than guessing one value for all (rev-vdW-DF2 was 30% off, mostly too low, and misses). Without Au and Ag r²SCAN+rVV10's error is 32%, which would miss. The 31 on bare oxides and graphite were 18% off, which passes (rev-vdW-DF2 was 29% off, and misses). The 20 prefactors of desorption were 1.5 decades off, mostly too high, which only just passes, but is no better than guessing one value for all. The 16 free-energy barriers to a first reaction on metals were 26% off, mostly too low, which misses (rev-vdW-DF2 was 26% off, mostly too low, and misses). The 14 free-energy barriers to a layer's decomposition on metals were 51% off, mostly too high, which misses, and is no better than guessing one value for all (rev-vdW-DF2 was 50% off, and misses). The worst was four times too high, in a perfect layer that left its fragments no free site, and 3 more layers gave no value. The 10 chances that a precursor reacts at a collision were 4.2 decades off, too high in 8, which misses, and is no better than guessing one value for all (rev-vdW-DF2 was 4.0 decades off, too high in 8, and misses). About half of those references are our estimates from the dose that saturates a face, whereas the calculation is for its best site. The 12 chances that H₂ or CH₄ reacts at a collision with a metal were 1.6 decades off, too high in 12, which passes (rev-vdW-DF2 was 1.0 decades off, too high in 10, and passes). The 43 full layers' densities were 27% off, which misses. On metals the outcome was right for 42 of 43 molecules that react on heating, and 18 of 27 that leave whole, which misses. Another 5 of its slowest cases hadn't ended. No rate was checked for a precursor of Mo, Ru or Hf, on a native oxide, or for any precursor on a layer. The Si₃N₄ slab isn't in its lowest form. The values here count from the slab as it was prepared, unless they say otherwise.", "definitions": "Energies are electronic ones, in eV, with no zero-point term. A binding energy, a top and a reaction energy count from the surface and the molecule apart, and are negative where they lie lower. A reaction's top is its highest saddle, or what stands in for one, and its products may lie higher still. Its barrier is that top above the whole molecule's bound state, as it's given. No barrier was searched between that state and the gas or a path's start, so the desorption barrier is taken as the binding's size. A reaction's values are those of the site where its path was followed, and its product may lie lower at another. A table of the fastest reaction's rates takes each method's own fastest at each temperature. But on a layer each reaction's way in from the gas was followed too, and gives the top where it's the harder step. A star marks what is bound to the surface, and ·H a molecule or ligand that has taken up a hydrogen.", "rates": {"about": "Rates are by transition-state theory, from each named method's energies on r²SCAN+rVV10's structures, with a value for each temperature. The spread is the range of the methods' logarithms. rev-vdW-DF2 and optB88-vdW are close kin, so their agreement shows little. Gases are ideal, with their translation, rigid rotation, symmetry number and spin. Calculated vibrations are r²SCAN+rVV10's harmonic ones, of the whole molecule and of the surface's light atoms that it engages. A small imaginary one counts as real, and any under 50 cm⁻¹ is raised to that. Estimated vibrations come from a rule of ours, which turns a gas's rigid motions into soft vibrations and is fitted to calculated ones, so their prefactors are only typical ones. On 919 calculated states, most of them outside that fit, it misses the free energy's thermal part by 12% on average (about 13-fold in a rate at 280 °C), and by far more with bulky ligands, so it's shifted to match a like calculated state where there is one. For a bulky precursor that is bonded or reacting on an insulator's layer, that shift instead comes from fits of ours to how tightly its structure is held, made on about 4,000 calculated states. With each face left out in turn, they miss those states' thermal part by 5% on average (about threefold in a rate at 250 °C). They're less sure in the most crowded states, and at a top that is no saddle. On a conductor's layer the same fits are used, and are less sure, since they were made on insulators. They're corrected there by half of their mean miss on the clean face, for that precursor or else for others. Every site is taken to cover 0.2 nm², to match the calculated one, to ignore its neighbours and to trap each molecule that strikes it while it's empty. Desorption follows from that by detailed balance. “At once” marks a constant over kT/h, about 10¹³ s⁻¹, where this theory fails and no spread is given. A reaction's rate is how fast an unreacted site is converted for good, if that were its only reaction. A product can fall back until its by-product leaves, or until a further step uses it up, which is assumed to take a second. Only the time that a site spends unreacted is counted, so a rate can exceed that step's. An H atom that splits off an arriving molecule on a metal is assumed not to return. The rate includes the wait for a molecule, so it can't exceed the collisions, and methods that all reach that limit may still differ on the barrier. Tunnelling, other conformers and a weakly bound molecule's free gliding are left out, so the spread isn't the whole error. These are single steps on an ideal face, and not rates of growth.", "celsius": [150, 250, 350], "pressures_Pa": {"precursor": 10, "inhibitor": 100}}, "surfaces": {"W(110)": {"is": "bare W(110)", "work_function_eV": {"r²SCAN+rVV10": 4.99}}, "Si₃N₄": {"is": "amorphous Si₃N₄ with 4.3 NH₂ and 4.3 NH per nm²", "note": "This is one patch of 1.2 nm² of one glass, whose sites differ from each other and from other patches'. Its top has tetrahedra that share an edge, which may be unusually reactive.", "slab's_band_edges_from_the_vacuum_eV": {"r²SCAN+rVV10": {"highest_filled": -4.53, "lowest_empty": -0.76}, "HSE06-D3(BJ)": {"highest_filled": -5.15, "lowest_empty": -0.75}}}}, "precursor_on_the_clean_surfaces": {"W(110)": {"cell": "1.13 nm², 64 atoms before the gas, 3×3 k-points and 510 eV", "whole_molecule": {"held_by": "3 bonds between its Hf and the face's W and 3 bonds between its N and the face's W", "shortest_distances_Å": {"its Hf to the face's W": 2.97, "its N to the face's W": 2.3}, "its_most_stretched_bond": "Hf–N, by 7%", "bader_charge_of_the_bound_molecule_e": -0.37, "binding_energy_eV": {"r²SCAN+rVV10": -4.02, "rev-vdW-DF2": -3.41, "optB88-vdW": -3.36, "spread": "0.66 eV (16%)"}, "vibrations": "calculated", "desorption": {"log10_prefactor_per_second_at_250_C": 23.8, "log10_rate_constant_per_second": {"r²SCAN+rVV10": [-23.7, -14.6, -8.5], "rev-vdW-DF2": [-16.6, -8.8, -3.6], "optB88-vdW": [-15.9, -8.3, -3.2], "spread": [7.8, 6.3, 5.3]}}}, "fastest_reaction_by_r²SCAN+rVV10_at_250_C": {"equation": "Hf(NMe₂)₄ → C₈H₂₃HfN₄* + H*, by C–H scission", "sort": "scission of one of its C–H bonds", "lengths_at_its_top_Å": {"C–H, parting": 1.48}, "bader_charge_of_the_gas's_atoms_at_its_end_e": -1.24, "barrier_eV": {"r²SCAN+rVV10": 0.4, "rev-vdW-DF2": 0.37, "optB88-vdW": 0.44, "spread": "0.07 eV (18%)"}, "top_eV": {"r²SCAN+rVV10": -3.62, "rev-vdW-DF2": -3.04, "optB88-vdW": -2.92, "spread": "0.70 eV (19%)"}, "reaction_energy_eV": {"r²SCAN+rVV10": -4.89, "rev-vdW-DF2": -4.13, "optB88-vdW": -3.96, "spread": "0.93 eV (19%)"}, "vibrations": "calculated", "log10_prefactor_per_second_at_250_C": 13.2}, "log10_rate_of_the_fastest_reaction_per_site_per_second": {"r²SCAN+rVV10": [4.1, 4.1, 4.0], "rev-vdW-DF2": [4.1, 4.1, 4.0], "optB88-vdW": [4.1, 4.1, 4.0], "spread": [0.0, 0.0, 0.0]}, "other_reactions": [{"equation": "Hf(NMe₂)₄ → Hf(NMe₂)₃* + NMe₂*", "doubts": ["Some of these results are doubtful; see the notes after them."], "r²SCAN+rVV10": {"reaction_energy_eV": -4.24}, "notes_on_the_results": {"doubts": ["At 250 °C its product mostly falls back.", "One of its bonds parts where no saddle was located, so its saddle is that of another stage."]}}]}, "Si₃N₄": {"cell": "1.16 nm², 105 atoms before the gas, 1×1 k-points and 510 eV", "doubts": ["Some of these results are doubtful; see the notes after them."], "whole_molecule": {"held_by": "1 bond between its N and the face's Si and 2 bonds between its Hf and the face's N", "shortest_distances_Å": {"its N to the face's Si": 1.94, "its Hf to the face's N": 2.43}, "its_most_stretched_bond": "Hf–N, by 20%", "bader_charge_of_the_bound_molecule_e": -0.08, "binding_energy_eV": {"r²SCAN+rVV10": -1.25, "rev-vdW-DF2": -0.98, "optB88-vdW": -1.29, "HSE06-D3(BJ)": -1.34, "ωB97M-V": -1.46, "spread": "0.48 eV (38%)"}, "vibrations": "calculated", "desorption": {"log10_prefactor_per_second_at_250_C": 23.6, "log10_rate_constant_per_second": {"r²SCAN+rVV10": [10.5, 13.0, "at once"], "rev-vdW-DF2": ["at once", "at once", "at once"], "optB88-vdW": [9.9, 12.6, "at once"], "HSE06-D3(BJ)": [9.3, 12.1, "at once"], "ωB97M-V": [7.9, 10.9, 13.0]}}}, "fastest_reaction_by_r²SCAN+rVV10_at_250_C": {"equation": "N–H* + Hf(NMe₂)₄ → N–Hf(NMe₂)₃* + HNMe₂", "doubts": ["Some of these results are doubtful; see the notes after them."], "sort": "exchange of its NMe₂ with the face's N–H", "lengths_at_its_top_Å": {"N–H, parting": 1.32, "H–N, forming": 1.27, "Hf–N, forming": 2.56}, "barrier_eV": {"r²SCAN+rVV10": 0.34, "rev-vdW-DF2": 0.35, "optB88-vdW": 0.35, "HSE06-D3(BJ)": 0.41, "ωB97M-V": 0.47, "spread": "0.13 eV (38%)"}, "top_eV": {"r²SCAN+rVV10": -0.91, "rev-vdW-DF2": -0.63, "optB88-vdW": -0.94, "HSE06-D3(BJ)": -0.93, "ωB97M-V": -0.99, "spread": "0.36 eV (40%)"}, "reaction_energy_with_the_by_product_in_the_gas_eV": {"r²SCAN+rVV10": -0.33, "rev-vdW-DF2": -0.21, "optB88-vdW": -0.4, "HSE06-D3(BJ)": -0.52, "ωB97M-V": -0.39, "spread": "0.31 eV (94%)"}, "the_same_with_the_product_settled_to_a_lower_form_which_the_rates_do_not_use_eV": {"r²SCAN+rVV10": -1.11, "rev-vdW-DF2": -0.92, "optB88-vdW": -1.14, "HSE06-D3(BJ)": -1.28, "ωB97M-V": -1.27, "spread": "0.36 eV (32%)"}, "desorption_barrier_of_the_by_product_eV": {"r²SCAN+rVV10": 0.65, "rev-vdW-DF2": 0.51, "optB88-vdW": 0.64, "HSE06-D3(BJ)": 0.53, "ωB97M-V": 0.73, "spread": "0.22 eV (34%)"}, "vibrations": "calculated", "log10_prefactor_per_second_at_250_C": 13.1, "notes_on_the_results": {"doubts": ["A neighbouring proton served, and at the path's end its group hasn't got the reacting group's own in return.", "On its path the molecule comes near its periodic image, so the values include that contact."]}}, "log10_rate_of_the_fastest_reaction_per_site_per_second": {"r²SCAN+rVV10": [3.3, 1.8, 0.5], "rev-vdW-DF2": [0.6, -0.8, -1.7], "optB88-vdW": [3.8, 2.1, 0.8], "HSE06-D3(BJ)": [3.8, 2.1, 0.7], "ωB97M-V": [3.9, 2.6, 1.1], "spread": [3.3, 3.4, 2.8]}, "other_reactions": [{"equation": "Hf(NMe₂)₄ → HfC₈H₂₄N₄*, with new covalent bonds, with further changes of bonds", "doubts": ["Some of these results are doubtful; see the notes after them."], "r²SCAN+rVV10": {"reaction_energy_eV": -2.14}, "notes_on_the_results": {"doubts": ["Bonds other than its own changed too, and the energies include that.", "Its reaction energy is that of a lower form of the product, to which no way was calculated."]}}], "notes_on_the_results": {"doubts": ["The bound molecule has a bond far longer than in the gas (Hf–N, by 20%), so it's only loosely called whole."]}}}, "inhibitor_on_the_clean_surfaces": {"W(110)": {"cell": "1.13 nm², 64 atoms before the gas, 3×3 k-points and 540 eV", "whole_molecule": {"held_by": "2 bonds between its B and the face's W, 1 bond between its H and the face's W and 2 bonds between its O and the face's W", "shortest_distances_Å": {"its B to the face's W": 2.29, "its H to the face's W": 1.81, "its O to the face's W": 2.24}, "its_most_stretched_bond": "B–H, by 18%", "bader_charge_of_the_bound_molecule_e": -0.73, "binding_energy_eV": {"r²SCAN+rVV10": -2.27, "rev-vdW-DF2": -1.85, "optB88-vdW": -1.8, "spread": "0.47 eV (21%)"}, "vibrations": "calculated", "desorption": {"log10_prefactor_per_second_at_250_C": 17.7, "log10_rate_constant_per_second": {"r²SCAN+rVV10": [-9.3, -4.1, -0.6], "rev-vdW-DF2": [-4.3, 0.0, 2.8], "optB88-vdW": [-3.7, 0.4, 3.2], "spread": [5.6, 4.5, 3.8]}}}, "fastest_reaction_by_r²SCAN+rVV10_at_250_C": {"equation": "HBpin → B(pin)* + H*", "doubts": ["Some of these results are doubtful; see the notes after them."], "sort": "scission of its B–H bond", "lengths_at_its_top_Å": {"B–H, parting": 1.74}, "bader_charge_of_the_gas's_atoms_at_its_end_e": -1.03, "barrier_eV": {"r²SCAN+rVV10": 0.08, "rev-vdW-DF2": 0.09, "optB88-vdW": 0.1, "spread": "0.02 eV"}, "top_eV": {"r²SCAN+rVV10": -2.2, "rev-vdW-DF2": -1.76, "optB88-vdW": -1.71, "spread": "0.49 eV (22%)"}, "reaction_energy_eV": {"r²SCAN+rVV10": -2.46, "rev-vdW-DF2": -2.02, "optB88-vdW": -1.98, "spread": "0.48 eV (20%)"}, "vibrations": "calculated", "log10_prefactor_per_second_at_250_C": 13.4, "notes_on_the_results": {"doubts": ["By r²SCAN+rVV10 at 250 °C its H could return within a second, so its rate holds only if that H is carried off."]}}, "log10_rate_of_the_fastest_reaction_per_site_per_second": {"r²SCAN+rVV10": [5.4, 5.3, 5.3], "rev-vdW-DF2": [5.4, 5.3, 5.3], "optB88-vdW": [5.4, 5.3, 5.3], "spread": [0.0, 0.0, 0.0]}, "other_reactions": [{"equation": "HBpin → C₆H₁₂BO₂* + H*, by C–H scission", "r²SCAN+rVV10": {"reaction_energy_eV": -2.73}}]}, "Si₃N₄": {"cell": "1.16 nm², 105 atoms before the gas, 1×1 k-points and 540 eV", "whole_molecule": {"held_by": "1 bond between its B and the face's N and 1 hydrogen bond between its O and the face's H", "shortest_distances_Å": {"its B to the face's N": 1.66, "its O to the face's H": 2.18}, "its_most_stretched_bond": "B–O, by 7%", "bader_charge_of_the_bound_molecule_e": -0.07, "binding_energy_eV": {"r²SCAN+rVV10": -0.94, "rev-vdW-DF2": -0.85, "optB88-vdW": -1.0, "HSE06-D3(BJ)": -1.01, "ωB97M-V": -0.99, "spread": "0.16 eV (17%)"}, "vibrations": "calculated", "desorption": {"log10_prefactor_per_second_at_250_C": 18.3, "log10_rate_constant_per_second": {"r²SCAN+rVV10": [8.4, 10.3, 11.6], "rev-vdW-DF2": [9.5, 11.2, 12.3], "optB88-vdW": [7.7, 9.8, 11.1], "HSE06-D3(BJ)": [7.5, 9.6, 11.0], "ωB97M-V": [7.8, 9.9, 11.2], "spread": [2.0, 1.6, 1.3]}}}, "fastest_reaction_by_r²SCAN+rVV10_at_250_C": {"equation": "N–H* + HBpin → N–B(pin)* + H₂", "sort": "exchange of its H with the face's N–H", "lengths_at_its_top_Å": {"N–H, parting": 1.33, "B–H, parting": 1.41, "H–H, forming": 0.96, "B–N, forming": 1.49}, "barrier_eV": {"r²SCAN+rVV10": 0.99, "rev-vdW-DF2": 1.01, "optB88-vdW": 1.04, "HSE06-D3(BJ)": 1.04, "ωB97M-V": 1.24, "spread": "0.25 eV (25%)"}, "top_eV": {"r²SCAN+rVV10": 0.06, "rev-vdW-DF2": 0.17, "optB88-vdW": 0.04, "HSE06-D3(BJ)": 0.02, "ωB97M-V": 0.25, "spread": "0.23 eV"}, "reaction_energy_with_the_by_product_in_the_gas_eV": {"r²SCAN+rVV10": -1.13, "rev-vdW-DF2": -1.05, "optB88-vdW": -1.24, "HSE06-D3(BJ)": -1.15, "ωB97M-V": -1.16, "spread": "0.19 eV (17%)"}, "the_same_with_the_product_settled_to_a_lower_form_which_the_rates_do_not_use_eV": {"r²SCAN+rVV10": -1.23, "rev-vdW-DF2": -1.16, "optB88-vdW": -1.33, "HSE06-D3(BJ)": -1.24, "ωB97M-V": -1.26, "spread": "0.17 eV (14%)"}, "desorption_barrier_of_the_by_product_eV": {"r²SCAN+rVV10": 0.06, "rev-vdW-DF2": 0.07, "optB88-vdW": 0.09, "HSE06-D3(BJ)": 0.08, "ωB97M-V": 0.07, "spread": "0.03 eV"}, "vibrations": "calculated", "log10_prefactor_per_second_at_250_C": 12.4}, "log10_rate_of_the_fastest_reaction_per_site_per_second": {"r²SCAN+rVV10": [-0.9, -0.9, -0.9], "rev-vdW-DF2": [-2.2, -2.0, -1.8], "optB88-vdW": [-0.7, -0.8, -0.8], "HSE06-D3(BJ)": [-0.5, -0.6, -0.6], "ωB97M-V": [-3.3, -2.8, -2.5], "spread": [2.8, 2.2, 1.9]}}}, "inhibitor_layers": {"W(110)": {"form": "a layer of BC₆H₁₂O₂ from HBpin, held by B–W and O–W bonds (HBpin → BC₆H₁₂O₂* + ½ H₂)", "doubts": ["Some of these results are doubtful; see the notes after them."], "molecules_in_the_cell": 4, "molecules_per_nm2": 2.7, "height_Å": 6.0, "bonds_to_the_face": {"B–W": {"for_each_molecule": 1.5, "mean_Å": 2.39}, "O–W": {"for_each_molecule": 1.2, "mean_Å": 2.28}}, "share_of_the_face_hidden_from_above": 0.93, "widest_opening_from_above_Å": 1.4, "widest_opening_with_one_missing_Å": 4.6, "energy_of_adding_the_first_eV": {"r²SCAN+rVV10": -1.47, "rev-vdW-DF2": -1.23, "optB88-vdW": -1.24, "spread": "0.24 eV (16%)"}, "notes_on_the_results": {"doubts": ["The program warned of the cell with 5 molecules (density in vacuum)."]}}, "Si₃N₄": {"form": "a layer of BC₆H₁₂O₂ from HBpin, held by B–N bonds, in place of some of the face's H (HBpin + H* → BC₆H₁₂O₂* + H₂)", "molecules_in_the_cell": 2, "molecules_per_nm2": 1.7, "height_Å": 5.5, "bonds_to_the_face": {"B–N": {"for_each_molecule": 1.0, "mean_Å": 1.41}}, "hydrogen_bonds": {"the face's N–H to its O": {"for_each_molecule": 0.5, "mean_Å": 2.26}}, "share_of_the_face_hidden_from_above": 0.62, "widest_opening_from_above_Å": 3.8, "widest_opening_with_one_missing_Å": 7.8, "face's_protons_left_in_the_cell": {"N–H": 13}, "energy_of_adding_the_first_eV": {"r²SCAN+rVV10": -1.25, "rev-vdW-DF2": -1.21, "optB88-vdW": -1.36, "HSE06-D3(BJ)": -1.27, "ωB97M-V": -1.27, "spread": "0.15 eV (12%)"}}}, "precursor_on_a_full_layer": {"W(110)": {"cell": "1.48 nm², with 168 atoms in the slab and its layer, 2×2 k-points and a cutoff of 540 eV", "whole_molecule": {"held_by": "no bond or hydrogen bond, going by distances", "shortest_distances_Å": {"its N to an inhibitor's H": 2.55}, "height_of_its_Hf_above_the_undisturbed_layer's_highest_heavy_atom_Å": 2.8, "bader_charge_of_the_bound_molecule_e": 0.02, "binding_energy_eV": {"r²SCAN+rVV10": -0.77, "rev-vdW-DF2": -0.66, "optB88-vdW": -0.97, "spread": "0.31 eV (40%)"}, "vibrations": "estimated", "desorption": {"log10_prefactor_per_second_at_250_C": 19.1, "log10_rate_constant_per_second": {"r²SCAN+rVV10": [11.3, 12.8, "at once"], "rev-vdW-DF2": [12.5, "at once", "at once"], "optB88-vdW": [8.8, 10.8, 12.1], "spread": [3.7, null, null]}}}, "fastest_reaction_by_r²SCAN+rVV10_at_250_C": {"equation": "Hf(NMe₂)₄ → C₈H₂₃HfN₄* + H*, by C–H scission", "doubts": ["Some of these results are doubtful; see the notes after them."], "sort": "scission of one of its C–H bonds", "lengths_at_its_top_Å": {"C–H, parting": 1.85}, "barrier_eV": {"r²SCAN+rVV10": 2.31, "rev-vdW-DF2": 2.37, "optB88-vdW": 2.32, "spread": "0.06 eV (3%)"}, "top_eV": {"r²SCAN+rVV10": 1.54, "rev-vdW-DF2": 1.7, "optB88-vdW": 1.35, "spread": "0.35 eV (23%)"}, "reaction_energy_eV": {"r²SCAN+rVV10": 0.03, "rev-vdW-DF2": 0.27, "optB88-vdW": -0.02, "spread": "0.29 eV"}, "vibrations": "estimated", "log10_prefactor_per_second_at_250_C": 10.0, "notes_on_the_results": {"doubts": ["Its product has a HfC₈H₂₃N₄ with no bond to the face or the layer. Whether that would stay wasn't calculated."]}}, "log10_rate_of_the_fastest_reaction_per_site_per_second": {"r²SCAN+rVV10": [-22.3, -19.0, -16.8], "rev-vdW-DF2": [-24.2, -20.6, -18.1], "optB88-vdW": [-19.9, -17.2, -15.2], "spread": [4.3, 3.4, 2.9]}}, "Si₃N₄": {"cell": "1.16 nm², with 145 atoms in the slab and its layer, 1×1 k-points and a cutoff of 540 eV", "not_searched": ["The clean face's reaction Hf(NMe₂)₄ → HfC₈H₂₄N₄*, with new covalent bonds, with further changes of bonds wasn't searched here."], "whole_molecule": {"held_by": "no bond or hydrogen bond, going by distances", "shortest_distances_Å": {"its Hf to an inhibitor's H": 3.26}, "height_of_its_Hf_above_the_undisturbed_layer's_highest_heavy_atom_Å": 0.3, "bader_charge_of_the_bound_molecule_e": 0.02, "binding_energy_eV": {"r²SCAN+rVV10": -0.86, "rev-vdW-DF2": -0.75, "optB88-vdW": -1.18, "HSE06-D3(BJ)": -0.89, "ωB97M-V": -0.99, "spread": "0.43 eV (50%)"}, "vibrations": "estimated", "desorption": {"log10_prefactor_per_second_at_250_C": 19.1, "log10_rate_constant_per_second": {"r²SCAN+rVV10": [10.2, 11.9, 13.1], "rev-vdW-DF2": [11.5, 13.0, "at once"], "optB88-vdW": [6.4, 8.8, 10.5], "HSE06-D3(BJ)": [9.8, 11.6, 12.8], "ωB97M-V": [8.6, 10.7, 12.0], "spread": [5.1, 4.2, null]}}}, "fastest_reaction_by_r²SCAN+rVV10_at_250_C": {"equation": "N–H* + Hf(NMe₂)₄ → N–Hf(NMe₂)₃* + HNMe₂", "sort": "exchange of its NMe₂ with the face's N–H", "lengths_at_its_top_Å": {"N–H, parting": 1.31, "H–N, forming": 1.27, "Hf–N, forming": 2.47}, "barrier_eV": {"r²SCAN+rVV10": 1.3, "rev-vdW-DF2": 1.6, "optB88-vdW": 1.51, "HSE06-D3(BJ)": 1.45, "ωB97M-V": 1.23, "spread": "0.37 eV (28%)"}, "top_eV": {"r²SCAN+rVV10": 0.44, "rev-vdW-DF2": 0.85, "optB88-vdW": 0.33, "HSE06-D3(BJ)": 0.56, "ωB97M-V": 0.24, "spread": "0.61 eV (139%)"}, "reaction_energy_with_the_by_product_in_the_gas_eV": {"r²SCAN+rVV10": 0.94, "rev-vdW-DF2": 1.23, "optB88-vdW": 0.84, "HSE06-D3(BJ)": 0.96, "ωB97M-V": 0.69, "spread": "0.54 eV (57%)"}, "desorption_barrier_of_the_by_product_eV": {"r²SCAN+rVV10": 0.56, "rev-vdW-DF2": 0.45, "optB88-vdW": 0.6, "HSE06-D3(BJ)": 0.51, "ωB97M-V": 0.59, "spread": "0.15 eV (27%)"}, "vibrations": "calculated and estimated", "log10_prefactor_per_second_at_250_C": 7.0}, "log10_rate_of_the_fastest_reaction_per_site_per_second": {"r²SCAN+rVV10": [-15.0, -13.5, -12.6], "rev-vdW-DF2": [-19.5, -17.4, -15.9], "optB88-vdW": [-13.8, -12.4, -11.7], "HSE06-D3(BJ)": [-16.1, -14.6, -13.6], "ωB97M-V": [-12.4, -11.5, -11.0], "spread": [7.1, 5.9, 4.9]}, "other_reactions": [{"equation": "N–[C₆H₁₂BO₂]* + Hf(NMe₂)₄ → N–Hf(NMe₂)₃* + [C₆H₁₂BO₂]NMe₂, where the inhibitor's group is in square brackets", "r²SCAN+rVV10": {"reaction_energy_with_the_by_product_in_the_gas_eV": -0.38}}]}}, "precursor_on_a_layer_with_one_molecule_missing": {"W(110)": {"cell": "1.48 nm², with 147 atoms in the slab and its layer, 2×2 k-points and a cutoff of 540 eV", "not_searched": ["No further reaction was searched, since in the learned potential the precursor reacts freely with the face itself."], "whole_molecule": {"held_by": "no bond or hydrogen bond, going by distances", "shortest_distances_Å": {"its H to the face's W": 2.47}, "height_of_its_Hf_above_the_undisturbed_layer's_highest_heavy_atom_Å": 0.7, "bader_charge_of_the_bound_molecule_e": -0.03, "binding_energy_eV": {"r²SCAN+rVV10": -1.17, "rev-vdW-DF2": -1.0, "optB88-vdW": -1.37, "spread": "0.37 eV (32%)"}, "vibrations": "estimated", "desorption": {"log10_prefactor_per_second_at_250_C": 19.1, "log10_rate_constant_per_second": {"r²SCAN+rVV10": [6.5, 8.9, 10.5], "rev-vdW-DF2": [8.5, 10.6, 11.9], "optB88-vdW": [4.1, 7.0, 8.9], "spread": [4.4, 3.6, 3.0]}}}, "fastest_reaction_by_r²SCAN+rVV10_at_250_C": {"equation": "Hf(NMe₂)₄ → C₈H₂₃HfN₄* + H*, by C–H scission, where the product has changes beyond this equation (1 more C–H bond parted)", "doubts": ["Some of these results are doubtful; see the notes after them."], "sort": "scission of one of its C–H bonds", "lengths_at_its_top_Å": {"C–H, parting": 1.53}, "barrier_eV": {"r²SCAN+rVV10": 0.64, "rev-vdW-DF2": 0.73, "optB88-vdW": 0.85, "spread": "0.21 eV (33%)"}, "top_eV": {"r²SCAN+rVV10": -0.53, "rev-vdW-DF2": -0.27, "optB88-vdW": -0.53, "spread": "0.26 eV (49%)"}, "reaction_energy_eV": {"r²SCAN+rVV10": -1.96, "rev-vdW-DF2": -1.56, "optB88-vdW": -1.84, "spread": "0.40 eV (20%)"}, "vibrations": "estimated", "log10_prefactor_per_second_at_250_C": 11.7, "notes_on_the_results": {"doubts": ["Other bonds changed too, or an inhibitor was pushed up, and the energies include that."]}}, "log10_rate_of_the_fastest_reaction_per_site_per_second": {"r²SCAN+rVV10": [4.1, 3.3, 2.3], "rev-vdW-DF2": [2.0, 0.9, 0.2], "optB88-vdW": [4.0, 3.3, 2.3], "spread": [2.1, 2.4, 2.1]}}, "Si₃N₄": {"cell": "1.16 nm², with 125 atoms in the slab and its layer, 1×1 k-points and a cutoff of 540 eV", "doubts": ["Some of these results are doubtful; see the notes after them."], "not_searched": ["The clean face's reaction Hf(NMe₂)₄ → HfC₈H₂₄N₄*, with new covalent bonds, with further changes of bonds wasn't searched here."], "whole_molecule": {"held_by": "bonding of its Hf to the face's N and hydrogen bonding of its N to the face's H", "shortest_distances_Å": {"its N to the face's H": 1.98, "its Hf to the face's N": 2.51}, "height_of_its_Hf_above_the_undisturbed_layer's_highest_heavy_atom_Å": -2.2, "bader_charge_of_the_bound_molecule_e": -0.05, "binding_energy_eV": {"r²SCAN+rVV10": -1.3, "rev-vdW-DF2": -0.98, "optB88-vdW": -1.46, "HSE06-D3(BJ)": -1.31, "ωB97M-V": -1.55, "spread": "0.57 eV (44%)"}, "vibrations": "estimated", "desorption": {"log10_prefactor_per_second_at_250_C": 24.1, "log10_rate_constant_per_second": {"r²SCAN+rVV10": [9.5, 12.3, "at once"], "rev-vdW-DF2": ["at once", "at once", "at once"], "optB88-vdW": [7.5, 10.7, 12.8], "HSE06-D3(BJ)": [9.3, 12.1, "at once"], "ωB97M-V": [6.5, 9.8, 12.1]}}}, "fastest_reaction_by_r²SCAN+rVV10_at_250_C": {"equation": "N–H* + Hf(NMe₂)₄ → N–Hf(NMe₂)₃* + HNMe₂", "sort": "exchange of its NMe₂ with the face's N–H", "lengths_at_its_top_Å": {"N–H, parting": 1.29, "H–N, forming": 1.32, "Hf–N, forming": 2.45}, "barrier_eV": {"r²SCAN+rVV10": 0.22, "rev-vdW-DF2": 0.2, "optB88-vdW": 0.23, "HSE06-D3(BJ)": 0.24, "ωB97M-V": 0.33, "spread": "0.13 eV (59%)"}, "top_eV": {"r²SCAN+rVV10": -1.08, "rev-vdW-DF2": -0.79, "optB88-vdW": -1.23, "HSE06-D3(BJ)": -1.07, "ωB97M-V": -1.22, "spread": "0.44 eV (41%)"}, "vibrations": "calculated and estimated", "log10_prefactor_per_second_at_250_C": 12.4}, "log10_rate_of_the_fastest_reaction_per_site_per_second": {"r²SCAN+rVV10": [4.0, 2.3, 0.7], "rev-vdW-DF2": [1.2, -0.5, -1.7], "optB88-vdW": [4.1, 3.6, 1.9], "HSE06-D3(BJ)": [4.0, 2.2, 0.6], "ωB97M-V": [4.1, 3.5, 1.8], "spread": [2.9, 4.1, 3.6]}, "other_reactions": [{"equation": "N–[C₆H₁₂BO₂]* + Hf(NMe₂)₄ → N–Hf(NMe₂)₃* + [C₆H₁₂BO₂]NMe₂, where the inhibitor's group is in square brackets"}], "notes_on_the_results": {"doubts": ["The bound precursor comes within 2.9 Å of its periodic image, so its energy includes that contact."]}}}, "comparison": {"about": "These are calculated steps on ideal slabs, and no forecast of whether or where a film grows, even where the methods agree. A rule that we built on such steps called 22 of 50 published cases of selective deposition rightly (44%), where always saying “no selectivity” gets 25. What follows comes from the same states as the rates above. The precursor's uptake is how often an empty site gains it for at least a second. Where the bound molecule stays that long, every collision is assumed to count, less any that a calculated saddle before that state turns back. Otherwise it's the collisions times the chance of its likeliest reaction that leaves its central atom there. It has a range where a product can fall back or carry that atom off, or where the whole molecule, if it ignored its neighbours, would fill most sites but leaves within a second, as the further step that uses that state up takes a second or no time. Where r²SCAN+rVV10 has a by-product leave within that second, its calculated exit is the further step, and gives no range. By our own criterion the inhibitor stays where a lone molecule takes the layer's form within 100 s at 100 Pa, and then can't return to the gas within a second. A form that loses an H to a metal, or an acidic one to a bare metallic nitride's N or a metal's adsorbed O (whose hop to the metal is assumed), stays instead unless it's over 0.2 eV uphill in free energy, with that H adsorbed or gone as H₂ at 0.1 Pa, and always where we lack the H's energy. The layer is then taken to be complete, unless heat removes one of its molecules, or takes one over the top of a scission on a metal (other than a β hydrogen's), within a second, which may only thin it, and the precursor then has no rate. Nor has it where a form that wouldn't last crosses such a top, or loses one of two fragments other than H, sooner than it returns to the gas. Otherwise, where no form stays the surface is taken to be clean, though a few molecules may still break there, and where only another form does, whose layer wasn't calculated, the precursor has no rate. A layer is full by our own cut-off on what a further molecule gains, and a missing molecule's site is as it was before the inhibitor came. Further bonds, cross-links and reactions of a molecule's leftover ligands are left out, and only a few sorts of loss were searched. A form that has given off a by-product is assumed not to return, though on a hydroxylated oxide it might, by taking a neighbouring OH's proton.", "the_inhibitor's_fate": {"W(110)": {"note": "These leave out its decomposition, which has no calculated rate.", "r²SCAN+rVV10": ["stays unless it decomposes", "stays unless it decomposes", "stays unless it decomposes"], "rev-vdW-DF2": ["stays unless it decomposes", "stays unless it decomposes", "stays unless it decomposes"], "optB88-vdW": ["stays unless it decomposes", "stays unless it decomposes", "stays unless it decomposes"]}, "Si₃N₄": {"note": "These leave out its decomposition, which has no calculated rate.", "r²SCAN+rVV10": ["stays", "stays", "stays"], "rev-vdW-DF2": ["reacts too slowly to stay", "stays", "stays"], "optB88-vdW": ["stays", "stays", "stays"], "HSE06-D3(BJ)": ["stays", "stays", "stays"], "ωB97M-V": ["reacts too slowly to stay", "reacts too slowly to stay", "reacts too slowly to stay"]}}, "log10_of_the_precursor's_uptake_on_W(110)_over_that_on_Si₃N₄": {"without the inhibitor": {"r²SCAN+rVV10": [0.8, 2.3, 3.5], "rev-vdW-DF2": [3.5, 4.9, 5.8], "optB88-vdW": [0.3, 1.9, 3.3], "spread": [3.2, 3.0, 2.5]}}, "at_250_C": {"the inhibitor": "By r²SCAN+rVV10, on W(110) the inhibitor stays unless it decomposes, and on Si₃N₄ it stays. On W(110) no rate is given for the layer's loss by heat or H₂O. On Si₃N₄ one more molecule would still lower the free energy, by about 0.8 eV, so a real layer may be denser, and may block better. On Si₃N₄ no rate is given for the layer's loss by heat or H₂O. By ωB97M-V, on Si₃N₄ it reacts too slowly to stay.", "without the inhibitor": "By r²SCAN+rVV10, on W(110) the precursor binds by 4.0 eV and stays, and is assumed to be taken up at every collision, which is an upper limit, as any barrier on its way in is left out. On Si₃N₄ the precursor is taken up by reacting (N–H* + Hf(NMe₂)₄ → N–Hf(NMe₂)₃* + HNMe₂), at about 10^2 s⁻¹. Its calculated uptake is at least tenfold faster on W(110) by all 3 methods. It's over 1 s⁻¹ on both by r²SCAN+rVV10 and optB88-vdW."}}, "run_times": {"about": "Measured hours of all the calculations that this pair draws on, most of which other records share. A card is a GPU.", "programs": ["dft", "dft", "PET-MAD-S 1.6.0", "simple-dftd3 1.7"], "r²SCAN+rVV10": {"core_hours": 1027.91}, "rev-vdW-DF2": {"core_hours": 136.44}, "optB88-vdW": {"core_hours": 93.13}, "HSE06-D3(BJ)": {"core_hours": 51.83, "card_hours": 0.08}, "ωB97M-V": {"core_hours": 167.16, "card_hours": 0.14}, "searches, and other runs": {"core_hours": 336.86, "card_hours": 0.22}}}